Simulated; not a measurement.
{"material": "NiSb on H-terminated diamond(111)", "family": "contacts to diamond", "design": {"semiconductor": "diamond", "face": "(111)", "contact": "NiSb", "termination": "H"}, "name": "NiSb on H-terminated diamond(111)", "semiconductor": "diamond", "semiconductor_face": "(111)", "contact": "NiSb", "contact_structure": "NiAs type", "contact_space_group": "P6_3/mmc", "spin": "none, so any magnetic order is left out", "terminating_element": "H", "segregated_element": null, "method": "Periodic cells of alternating semiconductor and contact, each with two interfaces and its own orientation of the contact, which takes the strain. The learned potential PET-MAD chose each cell's endings and arrangement. Our DFT code then relaxed all but the semiconductor's middle in r²SCAN (PAW, 480 eV). A barrier joins r²SCAN's Fermi level to the bulk's HSE06 band edges through the electrostatic potential in that middle, with spin–orbit coupling in the valence edge. It and the interface energy are means of the cell's two interfaces. The interface energy is against the bulk semiconductor and the strained contact, whose strain energy is the learned potential's, at the chemical potentials given, which are in the middle of any range that is left free, and against the pure element for any added atoms. That with no reservoir has each cell at the potentials that favour it least, of those that the two crystals allow. A relaxation has settled once its forces are under 0.12 eV/Å and the next step promises under 0.03 eV, or once they are under 0.35 eV/Å and two steps have gained under 0.03 eV.", "check_against_measurements": {"summary": "This method failed its comparison with measurements on such contacts. Against published hole barriers of 38 contacts on bare or terminated diamond, it was 0.62 eV off (root mean square), and 0.31 eV too high on average. The difference between two contacts or terminations was 0.66 eV off, which ties with the 0.67 eV of predicting none. Compounds and interface energies are unchecked. That comparison came before terminated faces were made to keep their order, and a rerun of most of those cases was no better. The calculated gap is 5.30 eV, against a measured 5.47 (as quoted by Baumann and Nemanich, Journal of Applied Physics 83, 2072, 1998). So these values are this method's, and aren't known to be a real contact's.", "properties": {}}, "notes": ["the interface energy includes the added atoms' binding, against their own gas or crystal, so it can be negative", "every interface is clean and at 0 K; the search lets the outer 3 to 4 Å of each crystal mix, which for a reactive metal can take up most or all of the contact, as that may be only 11 Å thick", "the search is short and can miss the lowest arrangement, and the barriers have no image lowering or band bending", "the k-mesh is shifted to leave out the zone's centre, so states at a band's very edge aren't sampled; a negative barrier means that the Fermi level lies in the band, and its size is rough", "VASP supplied the band edges' small steps from the k-mesh to the true extrema, and the spin–orbit shift", "each face has one terminating atom for each of its outer atoms, and the search favoured arrangements that keep that layer on it under the contact"], "caution": "Some of these results are doubtful; see the notes after them.", "electron_barrier_eV": 4.78, "hole_barrier_eV": 0.52, "hse06_band_gap_eV": 5.3, "interface_energy_J_per_m2": -0.52, "interface_energy_with_no_reservoir_J_per_m2": -0.35, "values_are": "means over the cells", "cells_without_a_result": 0, "barrier_standard_error_eV": 0.1, "barrier_standard_error_is": "from the 0.14 eV by which such a contact's cells usually scatter", "chemical_potentials_against_the_elements_eV": {"C": 0.0, "Ni": -0.25, "Sb": -0.25}, "cells": [{"contact_face": "(0001)", "contact_strains_percent": [-2.2, -2.2], "area_angstrom2": 38.4, "formula": "C154H14Ni15Sb18", "electron_barrier_eV": 4.77, "hole_barrier_eV": 0.52, "interface_energy_J_per_m2": -0.5, "k_mesh": [6, 6, 1], "largest_force_eV_per_angstrom": 0.112, "relaxation_settled": true, "thickest_mixed_layer_angstrom": 0.0, "contact_atoms": 33, "contact_atoms_over_3.6_angstrom_from_the_semiconductors": 33, "structure_from_the_learned_potential": {"lattice_angstrom": [[-1.259, 6.541, 0.0], [-5.035, -4.361, 0.0], [1.712, -1.033, 42.267]], "species": ["Sb", "Sb", "Sb", "Ni", "Ni", "Ni", "Sb", "Sb", "Sb", "H", "H", "H", "H", "H", "H", "H", "C", "C", "C", "C", "C", "C", "C", "C", "C", "C", "C", "C", "C", "C", "C", "C", "C", "C", "C", "C", "C", "C", "C", "C", "C", "C", "C", "C", "C", "C", "C", "C", "C", "C", "C", "C", "C", "C", "C", "C", "C", "C", "C", "C", "C", "C", "C", "C", "C", "C", "C", "C", "C", "C", "C", "C", "C", "C", "C", "C", "C", "C", "C", "C", "C", "C", "C", "C", "C", "C", "C", "C", "C", "C", "C", "C", "C", "C", "C", "C", "C", "C", "C", "C", "C", "C", "C", "C", "C", "C", "C", "C", "C", "C", "C", "C", "C", "C", "C", "C", "C", "C", "C", "C", "C", "C", "C", "C", "C", "C", "C", "C", "C", "C", "C", "C", "C", "C", "C", "C", "C", "C", "C", "C", "C", "C", "C", "C", "C", "C", "C", "C", "C", "C", "C", "C", "C", "C", "C", "C", "C", "C", "C", "C", "C", "C", "C", "C", "C", "C", "C", "C", "C", "C", "H", "H", "H", "H", "H", "H", "H", "Sb", "Sb", "Sb", "Ni", "Ni", "Ni", "Sb", "Sb", "Sb", "Ni", "Ni", "Ni", "Sb", "Sb", "Sb", "Ni", "Ni", "Ni", "Sb", "Sb", "Sb", "Ni", "Ni", "Ni"], "cartesian_positions_angstrom": [[-4.775, 1.923, -17.153], [-0.996, 2.649, -17.152], [-2.257, -0.988, -17.151], [-2.677, 1.194, -15.937], [-1.416, 4.829, -15.93], [-3.936, -2.441, -15.926], [-3.093, 3.374, -14.655], [-4.348, -0.259, -14.652], [-0.584, 0.471, -14.652], [-1.263, 2.172, -11.602], [-5.023, -0.007, -11.604], [-3.773, -2.188, -11.605], [-3.772, 2.173, -11.602], [-2.522, 4.353, -11.598], [-1.26, 6.539, -11.599], [-2.52, -0.008, -11.603], [-5.034, -0.008, -10.504], [-3.777, -2.187, -10.503], [-1.259, 2.172, -10.5], [-3.776, 2.174, -10.501], [-2.519, 4.356, -10.498], [-6.294, 2.172, -10.499], [-2.518, -0.009, -10.502], [-5.036, -1.46, -10.018], [-1.256, 5.08, -10.018], [-1.257, 0.717, -10.014], [-2.516, 2.901, -10.015], [-2.519, -1.461, -10.016], [-5.035, 2.899, -10.018], [-3.776, 0.719, -10.019], [-5.032, -1.46, -8.474], [-1.258, 0.722, -8.47], [-2.516, 2.902, -8.471], [-1.26, 5.085, -8.474], [-5.037, 2.905, -8.474], [-2.519, -1.46, -8.472], [-3.777, 0.726, -8.475], [-3.777, 3.627, -7.958], [-5.035, -2.912, -7.955], [-2.517, 1.448, -7.957], [-5.037, 1.451, -7.962], [-1.256, 3.63, -7.963], [-3.775, -0.728, -7.962], [-1.261, -0.733, -7.961], [-3.774, 3.632, -6.418], [-2.516, 1.454, -6.417], [-5.034, -2.909, -6.414], [-5.033, 1.453, -6.421], [-1.256, 3.633, -6.422], [-1.256, -0.73, -6.42], [-3.774, -0.728, -6.422], [-2.515, 4.358, -5.908], [-5.033, -0.002, -5.91], [-1.258, 2.18, -5.909], [-2.516, -0.001, -5.91], [-3.773, -2.181, -5.91], [-3.775, 2.178, -5.91], [-6.292, 2.177, -5.908], [-2.516, 4.363, -4.364], [-5.036, 0.001, -4.366], [-5.036, -4.362, -4.364], [-1.257, 2.181, -4.364], [-2.518, 0.001, -4.365], [-3.777, -2.177, -4.366], [-3.777, 2.183, -4.366], [-5.035, -1.452, -3.851], [-1.257, 5.087, -3.85], [-3.777, 0.728, -3.854], [-5.036, 2.91, -3.854], [-1.259, 0.727, -3.852], [-2.517, 2.908, -3.854], [-2.518, -1.453, -3.852], [-5.036, -1.454, -2.313], [-1.259, 5.088, -2.313], [-3.777, 0.727, -2.313], [-5.036, 2.907, -2.313], [-1.259, 0.727, -2.313], [-2.518, 2.907, -2.313], [-2.518, -1.454, -2.313], [-3.777, -0.727, -1.799], [-5.036, 1.454, -1.799], [-2.518, 1.454, -1.799], [-3.777, 3.634, -1.799], [-5.036, -2.907, -1.799], [-1.259, 3.634, -1.799], [-1.259, -0.727, -1.799], [-3.777, -0.727, -0.257], [-5.036, 1.454, -0.257], [-2.518, 1.454, -0.257], [-3.777, 3.634, -0.257], [-5.036, -2.907, -0.257], [-1.259, 3.634, -0.257], [-1.259, -0.727, -0.257], [-2.518, 0.0, 0.257], [-3.777, 2.18, 0.257], [-1.259, 2.18, 0.257], [-2.518, 4.361, 0.257], [-3.777, -2.18, 0.257], [-5.036, 0.0, 0.257], [-1.259, 6.541, 0.257], [-2.518, 0.0, 1.799], [-3.777, 2.18, 1.799], [-1.259, 2.18, 1.799], [-2.518, 4.361, 1.799], [-3.777, -2.18, 1.799], [-5.036, 0.0, 1.799], [-1.259, 6.541, 1.799], [-1.259, 0.727, 2.313], [-2.518, 2.907, 2.313], [-5.036, -1.454, 2.313], [-1.259, 5.088, 2.313], [-2.518, -1.454, 2.313], [-3.777, 0.727, 2.313], [-5.036, 2.907, 2.313], [-1.26, 0.724, 3.852], [-2.52, 2.906, 3.854], [-5.036, -1.453, 3.853], [-1.26, 5.086, 3.852], [-2.52, -1.456, 3.852], [-3.778, 0.725, 3.853], [-5.038, 2.907, 3.85], [-3.776, -0.729, 4.364], [-1.26, 3.633, 4.364], [-1.262, -0.73, 4.362], [-2.519, 1.451, 4.363], [-3.779, 3.632, 4.363], [-5.036, -2.908, 4.362], [-5.036, 1.453, 4.364], [-1.259, 3.635, 5.908], [-5.037, 1.455, 5.908], [-3.776, -0.724, 5.91], [-3.777, 3.635, 5.908], [-1.26, -0.727, 5.908], [-2.519, 1.454, 5.908], [-5.036, -2.906, 5.908], [-3.777, -2.179, 6.419], [-2.516, 0.001, 6.419], [-5.036, -4.361, 6.42], [-3.778, 2.18, 6.419], [-1.26, 2.182, 6.42], [-2.518, 4.361, 6.418], [-5.037, 0.003, 6.418], [-3.775, -2.176, 7.959], [-2.515, 0.004, 7.959], [-3.775, 2.186, 7.959], [-5.032, -4.356, 7.961], [-2.515, 4.364, 7.958], [-1.257, 2.184, 7.96], [-5.033, 0.005, 7.957], [-5.034, -1.448, 8.471], [-2.516, 2.91, 8.471], [-1.256, 0.731, 8.471], [-3.774, 0.731, 8.471], [-5.033, 2.911, 8.473], [-1.256, 5.091, 8.472], [-2.515, -1.451, 8.472], [-5.034, -1.449, 10.015], [-2.516, 2.912, 10.016], [-3.776, 0.733, 10.015], [-1.26, 5.092, 10.017], [-1.258, 0.731, 10.014], [-2.517, -1.448, 10.016], [-5.035, 2.912, 10.016], [-2.517, 1.459, 10.496], [-3.776, -0.721, 10.499], [-5.035, -2.903, 10.495], [-1.258, 3.638, 10.5], [-1.26, -0.722, 10.501], [-5.035, 1.459, 10.501], [-3.775, 3.639, 10.5], [-2.518, 1.456, 11.596], [-5.028, -2.899, 11.595], [-3.776, -0.724, 11.6], [-1.26, 3.642, 11.599], [-1.261, -0.725, 11.601], [-5.036, 1.456, 11.602], [-3.771, 3.642, 11.601], [-4.313, -2.746, 14.684], [-3.065, 0.883, 14.684], [-1.801, 4.524, 14.686], [-3.479, 3.067, 15.965], [-0.962, 0.164, 15.965], [-4.74, -0.567, 15.969], [-2.639, -1.291, 17.183], [-5.158, 1.617, 17.184], [-1.381, 2.343, 17.185], [-0.962, 0.161, 18.561], [-3.48, 3.069, 18.561], [-4.739, -0.565, 18.561], [-1.802, 4.522, 19.846], [-3.061, 0.888, 19.846], [-4.32, -2.746, 19.846], [-0.963, 0.161, 21.15], [-3.48, 3.068, 21.149], [-4.739, -0.566, 21.15], [-5.158, 1.615, 22.453], [-1.382, 2.342, 22.453], [-2.641, -1.293, 22.453], [-0.962, 0.16, 23.738], [-3.48, 3.068, 23.739], [-4.739, -0.566, 23.739]]}, "structure_relaxed_in_r2scan": {"lattice_angstrom": [[-1.259, 6.541, 0.0], [-5.035, -4.361, 0.0], [1.676, -1.025, 42.422]], "species": ["Sb", "Sb", "Sb", "Ni", "Ni", "Ni", "Sb", "Sb", "Sb", "H", "H", "H", "H", "H", "H", "H", "C", "C", "C", "C", "C", "C", "C", "C", "C", "C", "C", "C", "C", "C", "C", "C", "C", "C", "C", "C", "C", "C", "C", "C", "C", "C", "C", "C", "C", "C", "C", "C", "C", "C", "C", "C", "C", "C", "C", "C", "C", "C", "C", "C", "C", "C", "C", "C", "C", "C", "C", "C", "C", "C", "C", "C", "C", "C", "C", "C", "C", "C", "C", "C", "C", "C", "C", "C", "C", "C", "C", "C", "C", "C", "C", "C", "C", "C", "C", "C", "C", "C", "C", "C", "C", "C", "C", "C", "C", "C", "C", "C", "C", "C", "C", "C", "C", "C", "C", "C", "C", "C", "C", "C", "C", "C", "C", "C", "C", "C", "C", "C", "C", "C", "C", "C", "C", "C", "C", "C", "C", "C", "C", "C", "C", "C", "C", "C", "C", "C", "C", "C", "C", "C", "C", "C", "C", "C", "C", "C", "C", "C", "C", "C", "C", "C", "C", "C", "C", "C", "C", "C", "C", "C", "H", "H", "H", "H", "H", "H", "H", "Sb", "Sb", "Sb", "Ni", "Ni", "Ni", "Sb", "Sb", "Sb", "Ni", "Ni", "Ni", "Sb", "Sb", "Sb", "Ni", "Ni", "Ni", "Sb", "Sb", "Sb", "Ni", "Ni", "Ni"], "cartesian_positions_angstrom": [[-4.779, 1.927, -17.189], [-1.002, 2.655, -17.188], [-2.26, -0.979, -17.188], [-2.681, 1.202, -16.002], [-1.421, 4.835, -16.0], [-3.939, -2.434, -16.002], [-3.091, 3.378, -14.673], [-4.348, -0.257, -14.674], [-0.575, 0.472, -14.674], [-1.262, 2.184, -11.616], [-5.039, 0.002, -11.61], [-3.783, -2.178, -11.613], [-3.78, 2.186, -11.613], [-2.518, 4.365, -11.612], [-1.264, 6.54, -11.609], [-2.523, 0.005, -11.616], [-5.041, 0.002, -10.509], [-3.78, -2.179, -10.51], [-1.262, 2.182, -10.513], [-3.78, 2.184, -10.511], [-2.522, 4.363, -10.51], [-6.298, 2.18, -10.507], [-2.522, 0.004, -10.514], [-5.04, -1.452, -10.025], [-1.264, 5.088, -10.021], [-1.264, 0.728, -10.025], [-2.52, 2.909, -10.025], [-2.522, -1.449, -10.026], [-5.04, 2.908, -10.025], [-3.782, 0.73, -10.026], [-5.038, -1.45, -8.475], [-1.263, 0.729, -8.475], [-2.521, 2.91, -8.475], [-1.264, 5.09, -8.473], [-5.04, 2.91, -8.475], [-2.522, -1.452, -8.477], [-3.78, 0.731, -8.477], [-3.78, 3.636, -7.963], [-5.041, -2.903, -7.964], [-2.521, 1.457, -7.963], [-5.04, 1.455, -7.964], [-1.262, 3.637, -7.964], [-3.78, -0.723, -7.964], [-1.264, -0.724, -7.964], [-3.779, 3.634, -6.421], [-2.52, 1.455, -6.42], [-5.039, -2.907, -6.421], [-5.037, 1.455, -6.422], [-1.261, 3.635, -6.421], [-1.263, -0.726, -6.421], [-3.778, -0.727, -6.421], [-2.522, 4.362, -5.908], [-5.037, 0.002, -5.909], [-1.261, 2.182, -5.909], [-2.52, 0.002, -5.908], [-3.78, -2.181, -5.908], [-3.779, 2.181, -5.906], [-6.296, 2.181, -5.908], [-2.521, 4.362, -4.367], [-5.036, -0.0, -4.368], [-5.037, -4.361, -4.367], [-1.262, 2.181, -4.369], [-2.519, -0.0, -4.368], [-3.779, -2.182, -4.367], [-3.778, 2.18, -4.366], [-5.038, -1.453, -3.855], [-1.26, 5.087, -3.856], [-3.778, 0.727, -3.853], [-5.037, 2.907, -3.854], [-1.26, 0.728, -3.854], [-2.521, 2.908, -3.854], [-2.522, -1.453, -3.853], [-5.036, -1.454, -2.313], [-1.259, 5.088, -2.313], [-3.777, 0.727, -2.313], [-5.036, 2.907, -2.313], [-1.259, 0.727, -2.313], [-2.518, 2.907, -2.313], [-2.518, -1.454, -2.313], [-3.777, -0.727, -1.799], [-5.036, 1.454, -1.799], [-2.518, 1.454, -1.799], [-3.777, 3.634, -1.799], [-5.036, -2.907, -1.799], [-1.259, 3.634, -1.799], [-1.259, -0.727, -1.799], [-3.777, -0.727, -0.257], [-5.036, 1.454, -0.257], [-2.518, 1.454, -0.257], [-3.777, 3.634, -0.257], [-5.036, -2.907, -0.257], [-1.259, 3.634, -0.257], [-1.259, -0.727, -0.257], [-2.518, 0.0, 0.257], [-3.777, 2.18, 0.257], [-1.259, 2.18, 0.257], [-2.518, 4.361, 0.257], [-3.777, -2.18, 0.257], [-5.036, 0.0, 0.257], [-1.259, 6.541, 0.257], [-2.518, 0.0, 1.799], [-3.777, 2.18, 1.799], [-1.259, 2.18, 1.799], [-2.518, 4.361, 1.799], [-3.777, -2.18, 1.799], [-5.036, 0.0, 1.799], [-1.259, 6.541, 1.799], [-1.259, 0.727, 2.313], [-2.518, 2.907, 2.313], [-5.036, -1.454, 2.313], [-1.259, 5.088, 2.313], [-2.518, -1.454, 2.313], [-3.777, 0.727, 2.313], [-5.036, 2.907, 2.313], [-1.257, 0.726, 3.854], [-2.515, 2.908, 3.853], [-5.033, -1.454, 3.853], [-1.256, 5.088, 3.855], [-2.516, -1.454, 3.854], [-3.773, 0.727, 3.854], [-5.034, 2.907, 3.855], [-3.776, -0.726, 4.369], [-1.257, 3.634, 4.368], [-1.257, -0.727, 4.368], [-2.515, 1.455, 4.368], [-3.775, 3.634, 4.368], [-5.034, -2.906, 4.367], [-5.032, 1.454, 4.367], [-1.258, 3.632, 5.909], [-5.034, 1.451, 5.909], [-3.774, -0.727, 5.909], [-3.774, 3.632, 5.909], [-1.256, -0.728, 5.909], [-2.516, 1.454, 5.908], [-5.033, -2.908, 5.908], [-3.774, -2.18, 6.421], [-2.516, -0.0, 6.422], [-5.034, -4.361, 6.422], [-3.775, 2.179, 6.421], [-1.256, 2.179, 6.421], [-2.516, 4.36, 6.422], [-5.034, -0.003, 6.421], [-3.773, -2.184, 7.964], [-2.515, -0.003, 7.965], [-3.774, 2.176, 7.964], [-5.032, -4.363, 7.964], [-2.515, 4.359, 7.965], [-1.256, 2.177, 7.963], [-5.032, -0.004, 7.964], [-5.032, -1.457, 8.476], [-2.515, 2.905, 8.477], [-1.256, 0.724, 8.476], [-3.774, 0.724, 8.477], [-5.032, 2.905, 8.476], [-1.255, 5.085, 8.476], [-2.515, -1.456, 8.476], [-5.032, -1.457, 10.026], [-2.513, 2.905, 10.026], [-3.772, 0.724, 10.027], [-1.255, 5.086, 10.026], [-1.256, 0.725, 10.025], [-2.514, -1.456, 10.026], [-5.032, 2.905, 10.026], [-2.513, 1.451, 10.513], [-3.773, -0.73, 10.514], [-5.032, -2.91, 10.512], [-1.254, 3.632, 10.512], [-1.255, -0.728, 10.513], [-5.031, 1.452, 10.514], [-3.772, 3.632, 10.513], [-2.513, 1.447, 11.615], [-5.027, -2.909, 11.614], [-3.774, -0.73, 11.616], [-1.256, 3.635, 11.614], [-1.255, -0.726, 11.616], [-5.03, 1.45, 11.617], [-3.77, 3.632, 11.615], [-4.304, -2.75, 14.707], [-3.047, 0.882, 14.707], [-1.788, 4.518, 14.706], [-3.456, 3.06, 16.034], [-0.939, 0.154, 16.034], [-4.717, -0.574, 16.034], [-2.618, -1.3, 17.22], [-5.136, 1.607, 17.221], [-1.359, 2.334, 17.222], [-0.992, 0.171, 18.634], [-3.51, 3.079, 18.634], [-4.768, -0.555, 18.634], [-1.837, 4.534, 19.92], [-3.096, 0.9, 19.919], [-4.354, -2.734, 19.92], [-0.972, 0.165, 21.225], [-3.489, 3.072, 21.226], [-4.748, -0.562, 21.226], [-5.142, 1.609, 22.532], [-1.365, 2.336, 22.532], [-2.624, -1.298, 22.532], [-0.951, 0.157, 23.818], [-3.469, 3.065, 23.818], [-4.728, -0.569, 23.818]]}}, {"contact_face": "(0001)", "contact_strains_percent": [-3.9, -3.9], "area_angstrom2": 49.4, "formula": "C198H18Ni20Sb24", "electron_barrier_eV": 4.78, "hole_barrier_eV": 0.51, "interface_energy_J_per_m2": -0.53, "k_mesh": [4, 4, 1], "largest_force_eV_per_angstrom": 0.148, "relaxation_settled": true, "thickest_mixed_layer_angstrom": 0.0, "contact_atoms": 44, "contact_atoms_over_3.6_angstrom_from_the_semiconductors": 44, "structure_from_the_learned_potential": {"lattice_angstrom": [[7.553, 0.0, 0.0], [-3.777, 6.541, 0.0], [1.099, -2.133, 42.675]], "species": ["Sb", "Sb", "Sb", "Sb", "Ni", "Ni", "Ni", "Ni", "Sb", "Sb", "Sb", "Sb", "H", "H", "H", "H", "H", "H", "H", "H", "H", "C", "C", "C", "C", "C", "C", "C", "C", "C", "C", "C", "C", "C", "C", "C", "C", "C", "C", "C", "C", "C", "C", "C", "C", "C", "C", "C", "C", "C", "C", "C", "C", "C", "C", "C", "C", "C", "C", "C", "C", "C", "C", "C", "C", "C", "C", "C", "C", "C", "C", "C", "C", "C", "C", "C", "C", "C", "C", "C", "C", "C", "C", "C", "C", "C", "C", "C", "C", "C", "C", "C", "C", "C", "C", "C", "C", "C", "C", "C", "C", "C", "C", "C", "C", "C", "C", "C", "C", "C", "C", "C", "C", "C", "C", "C", "C", "C", "C", "C", "C", "C", "C", "C", "C", "C", "C", "C", "C", "C", "C", "C", "C", "C", "C", "C", "C", "C", "C", "C", "C", "C", "C", "C", "C", "C", "C", "C", "C", "C", "C", "C", "C", "C", "C", "C", "C", "C", "C", "C", "C", "C", "C", "C", "C", "C", "C", "C", "C", "C", "C", "C", "C", "C", "C", "C", "C", "C", "C", "C", "C", "C", "C", "C", "C", "C", "C", "C", "C", "C", "C", "C", "C", "C", "C", "C", "C", "C", "C", "C", "C", "C", "C", "C", "C", "C", "C", "C", "C", "C", "C", "C", "C", "C", "C", "C", "C", "C", "C", "H", "H", "H", "H", "H", "H", "H", "H", "H", "Sb", "Sb", "Sb", "Sb", "Ni", "Ni", "Ni", "Ni", "Sb", "Sb", "Sb", "Sb", "Ni", "Ni", "Ni", "Ni", "Sb", "Sb", "Sb", "Sb", "Ni", "Ni", "Ni", "Ni", "Sb", "Sb", "Sb", "Sb", "Ni", "Ni", "Ni", "Ni"], "cartesian_positions_angstrom": [[4.939, 3.611, -17.288], [6.826, 0.343, -17.289], [3.052, 0.343, -17.289], [1.162, 3.612, -17.288], [-2.614, 5.793, -16.037], [3.048, 2.524, -16.026], [1.163, 5.79, -16.026], [-0.725, 2.522, -16.024], [4.938, 1.432, -14.694], [1.163, 1.425, -14.688], [-0.731, 4.707, -14.689], [3.06, 4.709, -14.687], [-1.272, 6.536, -11.608], [-1.266, 2.176, -11.605], [-2.524, 4.365, -11.609], [3.776, 2.178, -11.605], [3.773, 6.537, -11.606], [5.031, 0.001, -11.608], [2.517, 4.364, -11.601], [-0.011, 4.364, -11.601], [1.251, 2.167, -11.601], [-1.268, 2.178, -10.504], [2.507, -0.003, -10.506], [-2.525, 4.36, -10.508], [3.769, 2.179, -10.505], [3.77, 6.539, -10.505], [5.028, -0.0, -10.508], [1.252, 2.178, -10.502], [2.509, 4.359, -10.501], [-0.008, 4.36, -10.501], [3.767, 0.724, -10.021], [6.287, 0.724, -10.02], [2.511, 2.905, -10.018], [5.027, 2.907, -10.022], [3.769, 5.084, -10.019], [1.251, 5.088, -10.02], [-0.008, 2.905, -10.018], [-1.267, 5.086, -10.018], [1.252, 0.725, -10.018], [6.289, 0.728, -8.475], [3.767, 0.726, -8.476], [2.514, 2.905, -8.476], [-0.009, 2.906, -8.474], [3.769, 5.086, -8.475], [5.028, 2.905, -8.477], [-1.264, 5.087, -8.473], [1.252, 0.724, -8.474], [1.251, 5.085, -8.476], [-1.268, 3.633, -7.961], [-0.005, 1.452, -7.961], [2.51, 5.814, -7.964], [-2.526, 5.811, -7.96], [-0.006, 5.815, -7.961], [5.027, 1.45, -7.961], [3.77, 3.633, -7.96], [1.252, 3.63, -7.962], [2.509, 1.452, -7.962], [-0.006, 1.45, -6.418], [-2.524, 5.813, -6.418], [2.514, 5.813, -6.421], [5.032, 1.452, -6.418], [-1.264, 3.633, -6.42], [3.772, 3.633, -6.418], [-0.004, 5.815, -6.42], [2.514, 1.452, -6.42], [1.256, 3.632, -6.421], [6.29, 2.18, -5.906], [7.548, -0.003, -5.907], [1.254, 2.179, -5.908], [2.512, 4.36, -5.908], [-0.004, 4.359, -5.909], [2.512, -0.003, -5.907], [1.256, 6.54, -5.908], [5.03, 4.36, -5.907], [3.773, 2.179, -5.906], [2.517, 0.001, -4.365], [1.258, 2.178, -4.367], [-1.26, 2.181, -4.366], [-0.002, 4.36, -4.368], [1.256, 6.539, -4.367], [2.516, 4.36, -4.368], [-0.003, -0.0, -4.367], [3.774, 2.18, -4.365], [-2.519, 4.36, -4.367], [5.034, 2.907, -3.855], [3.775, 5.087, -3.854], [6.291, 0.727, -3.856], [-0.001, 2.906, -3.855], [-1.261, 5.088, -3.854], [1.256, 0.724, -3.855], [2.514, 2.906, -3.852], [1.256, 5.086, -3.852], [3.775, 0.726, -3.854], [5.036, 2.907, -2.313], [3.777, 5.088, -2.313], [6.294, 0.727, -2.313], [0.0, 2.907, -2.313], [-1.259, 5.088, -2.313], [1.259, 0.727, -2.313], [2.518, 2.907, -2.313], [1.259, 5.088, -2.313], [3.777, 0.727, -2.313], [-1.259, 3.634, -1.799], [-2.518, 5.814, -1.799], [0.0, 1.454, -1.799], [1.259, 3.634, -1.799], [0.0, 5.814, -1.799], [2.518, 1.454, -1.799], [3.777, 3.634, -1.799], [2.518, 5.814, -1.799], [5.036, 1.454, -1.799], [-1.259, 3.634, -0.257], [-2.518, 5.814, -0.257], [0.0, 1.454, -0.257], [1.259, 3.634, -0.257], [0.0, 5.814, -0.257], [2.518, 1.454, -0.257], [3.777, 3.634, -0.257], [2.518, 5.814, -0.257], [5.036, 1.454, -0.257], [0.0, 4.361, 0.257], [-1.259, 6.541, 0.257], [1.259, 2.18, 0.257], [2.518, 4.361, 0.257], [1.259, 6.541, 0.257], [3.777, 2.18, 0.257], [5.036, 4.361, 0.257], [0.0, 0.0, 0.257], [-1.259, 2.18, 0.257], [0.0, 4.361, 1.799], [-1.259, 6.541, 1.799], [1.259, 2.18, 1.799], [2.518, 4.361, 1.799], [1.259, 6.541, 1.799], [3.777, 2.18, 1.799], [5.036, 4.361, 1.799], [0.0, 0.0, 1.799], [-1.259, 2.18, 1.799], [1.259, 5.088, 2.313], [3.777, 0.727, 2.313], [2.518, 2.907, 2.313], [3.777, 5.088, 2.313], [6.294, 0.727, 2.313], [5.036, 2.907, 2.313], [-1.259, 5.088, 2.313], [1.259, 0.727, 2.313], [0.0, 2.907, 2.313], [1.26, 5.084, 3.854], [3.78, 0.724, 3.852], [2.519, 2.904, 3.855], [3.78, 5.084, 3.854], [6.295, 0.722, 3.853], [5.035, 2.904, 3.853], [-1.258, 5.082, 3.856], [1.259, 0.724, 3.856], [0.006, 2.903, 3.855], [3.777, 3.632, 4.367], [-2.516, 5.812, 4.367], [2.52, 1.45, 4.366], [2.518, 5.81, 4.368], [-1.256, 3.627, 4.368], [5.038, 1.45, 4.368], [-0.001, 1.449, 4.366], [0.002, 5.812, 4.366], [1.262, 3.633, 4.369], [2.521, 5.806, 5.909], [-2.514, 5.807, 5.908], [2.521, 1.447, 5.907], [3.78, 3.628, 5.907], [5.039, 1.449, 5.909], [0.003, 1.448, 5.907], [0.003, 5.807, 5.908], [-1.257, 3.628, 5.908], [1.263, 3.627, 5.909], [-3.774, 6.535, 6.421], [-2.515, 4.354, 6.421], [1.262, 6.536, 6.422], [-1.255, 6.536, 6.419], [6.298, 2.176, 6.422], [3.779, 2.175, 6.418], [0.002, 4.353, 6.422], [2.521, 4.354, 6.419], [1.263, 2.174, 6.418], [-3.771, 6.533, 7.964], [-1.255, 6.532, 7.961], [0.006, 4.352, 7.964], [6.299, 2.171, 7.964], [1.263, 6.534, 7.965], [-2.514, 4.355, 7.961], [1.263, 2.172, 7.96], [3.782, 2.171, 7.96], [2.52, 4.352, 7.961], [5.039, 2.901, 8.477], [-1.254, 5.078, 8.477], [6.3, 0.717, 8.478], [1.264, 0.719, 8.475], [3.779, 5.079, 8.475], [0.005, 2.9, 8.478], [1.264, 5.08, 8.478], [3.78, 0.719, 8.475], [2.523, 2.899, 8.475], [5.04, 2.898, 10.021], [6.3, 0.718, 10.021], [-1.253, 5.08, 10.02], [3.78, 5.078, 10.019], [1.266, 0.718, 10.019], [1.266, 5.078, 10.021], [0.004, 2.898, 10.021], [3.78, 0.718, 10.018], [2.524, 2.9, 10.019], [-1.255, 3.626, 10.504], [5.04, 1.443, 10.504], [-2.513, 5.806, 10.504], [0.007, 1.444, 10.504], [2.523, 5.807, 10.507], [3.782, 3.626, 10.506], [1.264, 3.623, 10.506], [2.522, 1.446, 10.504], [0.006, 5.806, 10.504], [-1.256, 3.626, 11.605], [5.046, 1.445, 11.603], [-2.514, 5.808, 11.604], [0.011, 1.445, 11.604], [3.783, 3.631, 11.606], [2.519, 1.45, 11.604], [2.527, 5.809, 11.608], [0.005, 5.803, 11.604], [1.263, 3.621, 11.606], [2.256, 1.48, 14.721], [6.041, 1.478, 14.723], [0.376, 4.751, 14.723], [4.149, 4.752, 14.724], [-1.514, 3.661, 16.061], [4.148, 0.392, 16.064], [2.262, 3.66, 16.067], [0.373, 0.39, 16.07], [4.152, 2.572, 17.322], [-1.513, 5.841, 17.322], [2.261, 5.842, 17.322], [0.374, 2.572, 17.323], [0.373, 0.39, 18.705], [-1.515, 3.661, 18.705], [4.15, 0.391, 18.704], [2.262, 3.661, 18.705], [4.149, 4.75, 20.024], [6.037, 1.48, 20.024], [0.373, 4.751, 20.024], [2.261, 1.48, 20.024], [0.373, 0.389, 21.354], [-1.515, 3.66, 21.355], [4.15, 0.389, 21.354], [2.262, 3.66, 21.354], [-1.514, 5.841, 22.685], [0.374, 2.57, 22.685], [2.262, 5.84, 22.685], [4.15, 2.57, 22.685], [0.373, 0.389, 24.004], [-1.514, 3.66, 24.002], [4.15, 0.389, 24.004], [2.262, 3.66, 24.004]]}, "structure_relaxed_in_r2scan": {"lattice_angstrom": [[7.553, 0.0, 0.0], [-3.777, 6.541, 0.0], [1.115, -2.146, 42.81]], "species": ["Sb", "Sb", "Sb", "Sb", "Ni", "Ni", "Ni", "Ni", "Sb", "Sb", "Sb", "Sb", "H", "H", "H", "H", "H", "H", "H", "H", "H", "C", "C", "C", "C", "C", "C", "C", "C", "C", "C", "C", "C", "C", "C", "C", "C", "C", "C", "C", "C", "C", "C", "C", "C", "C", "C", "C", "C", "C", "C", "C", "C", "C", "C", "C", "C", "C", "C", "C", "C", "C", "C", "C", "C", "C", "C", "C", "C", "C", "C", "C", "C", "C", "C", "C", "C", "C", "C", "C", "C", "C", "C", "C", "C", "C", "C", "C", "C", "C", "C", "C", "C", "C", "C", "C", "C", "C", "C", "C", "C", "C", "C", "C", "C", "C", "C", "C", "C", "C", "C", "C", "C", "C", "C", "C", "C", "C", "C", "C", "C", "C", "C", "C", "C", "C", "C", "C", "C", "C", "C", "C", "C", "C", "C", "C", "C", "C", "C", "C", "C", "C", "C", "C", "C", "C", "C", "C", "C", "C", "C", "C", "C", "C", "C", "C", "C", "C", "C", "C", "C", "C", "C", "C", "C", "C", "C", "C", "C", "C", "C", "C", "C", "C", "C", "C", "C", "C", "C", "C", "C", "C", "C", "C", "C", "C", "C", "C", "C", "C", "C", "C", "C", "C", "C", "C", "C", "C", "C", "C", "C", "C", "C", "C", "C", "C", "C", "C", "C", "C", "C", "C", "C", "C", "C", "C", "C", "C", "C", "H", "H", "H", "H", "H", "H", "H", "H", "H", "Sb", "Sb", "Sb", "Sb", "Ni", "Ni", "Ni", "Ni", "Sb", "Sb", "Sb", "Sb", "Ni", "Ni", "Ni", "Ni", "Sb", "Sb", "Sb", "Sb", "Ni", "Ni", "Ni", "Ni", "Sb", "Sb", "Sb", "Sb", "Ni", "Ni", "Ni", "Ni"], "cartesian_positions_angstrom": [[4.943, 3.615, -17.363], [6.832, 0.345, -17.362], [3.056, 0.345, -17.363], [1.167, 3.615, -17.361], [-2.61, 5.796, -16.156], [3.055, 2.525, -16.153], [1.166, 5.796, -16.154], [-0.723, 2.525, -16.154], [4.954, 1.429, -14.771], [1.176, 1.428, -14.774], [-0.714, 4.7, -14.774], [3.066, 4.701, -14.775], [-1.261, 6.542, -11.618], [-1.259, 2.182, -11.618], [-2.519, 4.363, -11.62], [3.775, 2.182, -11.616], [3.777, 6.541, -11.617], [5.035, -0.0, -11.617], [2.515, 4.361, -11.616], [0.002, 4.36, -11.614], [1.258, 2.184, -11.617], [-1.259, 2.181, -10.515], [2.516, 0.001, -10.515], [-2.518, 4.362, -10.517], [3.776, 2.182, -10.513], [3.777, 6.541, -10.514], [5.036, 0.001, -10.514], [1.259, 2.183, -10.515], [2.516, 4.361, -10.514], [0.001, 4.36, -10.512], [3.776, 0.727, -10.028], [6.295, 0.728, -10.028], [2.517, 2.908, -10.026], [5.036, 2.91, -10.028], [3.776, 5.087, -10.028], [1.259, 5.089, -10.026], [-0.0, 2.907, -10.025], [-1.259, 5.088, -10.028], [1.258, 0.729, -10.027], [6.295, 0.727, -8.479], [3.776, 0.729, -8.479], [2.52, 2.907, -8.478], [-0.002, 2.91, -8.477], [3.776, 5.091, -8.479], [5.034, 2.906, -8.479], [-1.258, 5.088, -8.479], [1.257, 0.725, -8.478], [1.256, 5.088, -8.478], [-1.262, 3.635, -7.966], [0.0, 1.456, -7.966], [2.516, 5.814, -7.966], [-2.516, 5.813, -7.965], [-0.0, 5.817, -7.965], [5.037, 1.453, -7.966], [3.777, 3.637, -7.965], [1.26, 3.633, -7.966], [2.516, 1.453, -7.965], [0.0, 1.455, -6.425], [-2.519, 5.816, -6.423], [2.517, 5.814, -6.424], [5.034, 1.455, -6.424], [-1.259, 3.634, -6.424], [3.777, 3.634, -6.424], [0.001, 5.815, -6.423], [2.517, 1.453, -6.423], [1.257, 3.635, -6.425], [6.295, 2.18, -5.909], [7.552, 0.001, -5.909], [1.26, 2.182, -5.91], [2.518, 4.36, -5.91], [-0.0, 4.361, -5.909], [2.518, -0.001, -5.909], [1.26, 6.542, -5.909], [5.037, 4.361, -5.91], [3.776, 2.181, -5.908], [2.519, 0.001, -4.368], [1.26, 2.18, -4.369], [-1.258, 2.182, -4.368], [-0.001, 4.362, -4.368], [1.259, 6.54, -4.368], [2.519, 4.362, -4.369], [-0.001, 0.0, -4.368], [3.776, 2.181, -4.368], [-2.517, 4.36, -4.369], [5.036, 2.907, -3.854], [3.778, 5.088, -3.853], [6.294, 0.728, -3.854], [0.002, 2.907, -3.854], [-1.259, 5.089, -3.854], [1.26, 0.726, -3.853], [2.518, 2.908, -3.854], [1.26, 5.086, -3.854], [3.778, 0.727, -3.854], [5.036, 2.907, -2.313], [3.777, 5.088, -2.313], [6.294, 0.727, -2.313], [0.0, 2.907, -2.313], [-1.259, 5.088, -2.313], [1.259, 0.727, -2.313], [2.518, 2.907, -2.313], [1.259, 5.088, -2.313], [3.777, 0.727, -2.313], [-1.259, 3.634, -1.799], [-2.518, 5.814, -1.799], [0.0, 1.454, -1.799], [1.259, 3.634, -1.799], [0.0, 5.814, -1.799], [2.518, 1.454, -1.799], [3.777, 3.634, -1.799], [2.518, 5.814, -1.799], [5.036, 1.454, -1.799], [-1.259, 3.634, -0.257], [-2.518, 5.814, -0.257], [0.0, 1.454, -0.257], [1.259, 3.634, -0.257], [0.0, 5.814, -0.257], [2.518, 1.454, -0.257], [3.777, 3.634, -0.257], [2.518, 5.814, -0.257], [5.036, 1.454, -0.257], [0.0, 4.361, 0.257], [-1.259, 6.541, 0.257], [1.259, 2.18, 0.257], [2.518, 4.361, 0.257], [1.259, 6.541, 0.257], [3.777, 2.18, 0.257], [5.036, 4.361, 0.257], [0.0, 0.0, 0.257], [-1.259, 2.18, 0.257], [0.0, 4.361, 1.799], [-1.259, 6.541, 1.799], [1.259, 2.18, 1.799], [2.518, 4.361, 1.799], [1.259, 6.541, 1.799], [3.777, 2.18, 1.799], [5.036, 4.361, 1.799], [0.0, 0.0, 1.799], [-1.259, 2.18, 1.799], [1.259, 5.088, 2.313], [3.777, 0.727, 2.313], [2.518, 2.907, 2.313], [3.777, 5.088, 2.313], [6.294, 0.727, 2.313], [5.036, 2.907, 2.313], [-1.259, 5.088, 2.313], [1.259, 0.727, 2.313], [0.0, 2.907, 2.313], [1.258, 5.089, 3.854], [3.776, 0.728, 3.854], [2.516, 2.908, 3.853], [3.776, 5.089, 3.854], [6.293, 0.727, 3.854], [5.035, 2.908, 3.854], [-1.259, 5.088, 3.854], [1.258, 0.728, 3.853], [0.0, 2.908, 3.854], [3.776, 3.634, 4.367], [-2.517, 5.815, 4.368], [2.518, 1.454, 4.369], [2.518, 5.815, 4.37], [-1.258, 3.634, 4.368], [5.036, 1.454, 4.369], [-0.0, 1.454, 4.368], [-0.0, 5.815, 4.368], [1.259, 3.635, 4.369], [2.519, 5.815, 5.91], [-2.518, 5.814, 5.909], [2.518, 1.454, 5.91], [3.776, 3.635, 5.908], [5.035, 1.454, 5.909], [-0.0, 1.455, 5.909], [-0.001, 5.815, 5.909], [-1.258, 3.635, 5.909], [1.258, 3.633, 5.91], [-3.775, 6.542, 6.424], [-2.517, 4.36, 6.424], [1.26, 6.54, 6.422], [-1.26, 6.541, 6.424], [6.294, 2.181, 6.423], [3.777, 2.182, 6.424], [0.001, 4.361, 6.424], [2.518, 4.361, 6.424], [1.26, 2.18, 6.425], [-3.778, 6.54, 7.965], [-1.259, 6.543, 7.966], [-0.001, 4.36, 7.966], [6.294, 2.182, 7.965], [1.262, 6.541, 7.964], [-2.515, 4.361, 7.966], [1.261, 2.181, 7.967], [3.776, 2.179, 7.965], [2.517, 4.364, 7.966], [5.034, 2.907, 8.479], [-1.257, 5.089, 8.479], [6.295, 0.729, 8.48], [1.257, 0.726, 8.477], [3.779, 5.086, 8.479], [0.001, 2.906, 8.479], [1.257, 5.088, 8.479], [3.78, 0.725, 8.478], [2.52, 2.91, 8.478], [5.036, 2.907, 10.027], [6.296, 0.728, 10.029], [-1.258, 5.089, 10.028], [3.776, 5.088, 10.028], [1.261, 0.728, 10.025], [1.261, 5.087, 10.029], [0.001, 2.907, 10.028], [3.775, 0.728, 10.026], [2.518, 2.908, 10.025], [-1.258, 3.635, 10.516], [5.034, 1.453, 10.512], [-2.518, 5.816, 10.514], [0.002, 1.454, 10.515], [2.518, 5.816, 10.519], [3.777, 3.634, 10.513], [1.26, 3.633, 10.516], [2.518, 1.455, 10.514], [0.001, 5.815, 10.513], [-1.258, 3.635, 11.618], [5.034, 1.453, 11.615], [-2.517, 5.816, 11.617], [0.003, 1.453, 11.618], [3.776, 3.632, 11.615], [2.518, 1.454, 11.615], [2.518, 5.816, 11.622], [0.002, 5.817, 11.616], [1.261, 3.633, 11.619], [2.247, 1.489, 14.734], [6.025, 1.489, 14.731], [0.359, 4.759, 14.73], [4.136, 4.76, 14.73], [-1.519, 3.664, 16.11], [4.146, 0.393, 16.11], [2.257, 3.664, 16.11], [0.368, 0.393, 16.111], [4.144, 2.574, 17.318], [-1.52, 5.845, 17.318], [2.256, 5.845, 17.319], [0.368, 2.574, 17.319], [0.374, 0.39, 18.737], [-1.514, 3.661, 18.737], [4.151, 0.39, 18.737], [2.263, 3.661, 18.737], [4.16, 4.746, 20.069], [6.048, 1.475, 20.069], [0.383, 4.746, 20.069], [2.272, 1.475, 20.069], [0.379, 0.387, 21.381], [-1.509, 3.658, 21.381], [4.156, 0.387, 21.381], [2.268, 3.658, 21.381], [-1.513, 5.84, 22.694], [0.376, 2.57, 22.694], [2.264, 5.84, 22.694], [4.152, 2.57, 22.694], [0.386, 0.384, 24.027], [-1.503, 3.654, 24.026], [4.162, 0.384, 24.027], [2.274, 3.654, 24.027]]}}], "notes_on_the_results": {"notes": ["at hole barriers under 0.59 eV the Fermi level is inside r²SCAN's own valence band, whose holes may hold the barrier up", "the search could add or remove atoms at the chemical potentials given, as if from a reservoir, and the interface energy includes what that gained; had the two crystals been their only source, with pure elements left over, the same cells would give −0.35 J/m², or less if those elements reacted in turn"]}, "run_times": ["structure search with the learned potential PET-MAD, 2 runs (201 to 260 atoms): 1,282 to 1,481 s each on 16 vCPUs (Intel Xeon).", "r²SCAN relaxation in our DFT code, 2 runs (201 to 260 atoms): 321 to 336 s each on 16 vCPUs (Intel Xeon).", "r²SCAN single point in our DFT code, 2 runs (201 to 260 atoms): 2,020 to 2,573 s each on 16 vCPUs (Intel Xeon)."]}